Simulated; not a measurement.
{"formula": "PaTeI2", "space_group": "Cm", "property": "refractive index and optical absorption", "method": {"name": "r²SCAN+rVV10 by independent particles, moved to HSE06's gap, without excitons, local fields, phonons or spin–orbit coupling", "program": "dft", "known_error": "We have no test on magnets, and in our tests on 54 other crystals with direct gaps over 1.2 eV, it missed the refractive index measured below the gap by 3% on average."}, "notes": ["Spin–orbit coupling, which is left out, splits a partly filled f shell, and may change the gap and this spectrum markedly.", "The onsets share the error of HSE06's gap. We have no test on such magnets, and in our tests on four magnetic dioxides of actinides HSE06 missed the measured gap by 0.3 eV on average.", "Coordinates of k are in the reciprocal axes of the conventional cell.", "The remaining notes are on the crystal's structure and ground state.", "Few compounds of Pa have been made, so a missing competing phase is likelier than usual.", "A partly filled 5f shell has several states in r²SCAN, and a calculation can end in one that is up to 0.1 eV per atom above the lowest, with another gap and another ranking of the magnetic orders.", "r²SCAN puts the filled 5f levels of protactinium too high and the empty ones too low, so the real gap may be much wider than r²SCAN's, as it was by 1.5 to 2 eV in our tests of three dioxides.", "r²SCAN+rVV10 can choose the wrong magnetic order, or give one to a crystal that really has none."], "caution": "Some of these results are doubtful; see the notes after them.", "structure": {"cell": {"a": 11.173, "b": 3.936, "c": 7.758, "beta": 113.57}, "sites": [["Pa", "2a", 0, 0, 0], ["Te", "2a", 0.2916, 0, 0.0006], ["I", "2a", 0.4779, 0, 0.6783], ["I", "2a", 0.6567, 0, 0.3217]], "relaxed_in": "r²SCAN+rVV10", "starting_structure": "a calculated one from the Alexandria database"}, "values": {"refractive_index_at_long_wavelengths": 3.45, "electronic_permittivity": 11.9, "refractive_index_at_589_nm": 2.58, "refractive_index_at_589_nm_by_polarisation": {"along b": 2.51, "along a": 2.67, "perpendicular to the ab plane": 2.62}, "birefringence_at_long_wavelengths": 1.756, "birefringence_at_589_nm": 0.166, "abbe_number": null, "onset_of_direct_absorption_at_1_per_μm_eV": 0.53, "onset_above_band_gap_eV": 0.07, "onset_of_direct_absorption_at_10_per_μm_eV": 0.79, "direct_absorption_at_589_nm_per_μm": 18, "efficiency_of_an_ideal_solar_cell_0.5_μm_thick_by_direct_absorption_percent": 12.4}, "ground_state": {"method": "r²SCAN+rVV10", "program": "dft", "energy_above_hull_meV_per_atom": 100, "magnetic_order": "ferromagnetic", "kind_of_order_is_decided_in_this_method": false}, "notes_on_the_results": {"notes": ["Every transition is moved up by 0.09 eV, which makes the least direct gap 0.53 eV, as in HSE06. The band gap in HSE06 is 0.46 eV, and without phonons nothing is absorbed between the two.", "The transition across r²SCAN+rVV10's least direct gap, at a point near k = (0.01, 0, 0.34), is weak: its Kane energy 2|p|²/m is 0.33 eV, as a mean over polarisations. The first transition at that point whose mean Kane energy is 1 eV or more lies 2.72 eV higher.", "Some polarisation reaches 1 per μm at 0.53 eV, and at 1.05 eV all of them do, a spread of 0.52 eV. The first polarisation lies along b and the last perpendicular to the ab plane, 90° apart.", "Up to 8 eV, the mean ε₂, smoothed by 0.1 eV, has peaks of 8.7 at 0.8 eV and 7.1 at 6.5 eV.", "Light of 589 nm lies above the direct gap, so the index there is the real part of a complex one, which we haven't tested and which can change fast with the wavelength. The mean index doesn't rise from 656 nm to 486, where it is 2.77 and 2.53, so it has no Abbe number.", "Sunlight (AM1.5G) offers 66.8 mA/cm² above the band gap of 0.46 eV, of which a film 500 nm thick on a mirror, with no reflection at its front, absorbs 65.7 by direct transitions. With only the radiative loss of a perfect absorber with that gap, a film's efficiency would be 12.4%.", "In a magnet one shift for all transitions is crude, and those within an ion's own shell, which colour many such crystals, are missing. Local fields would lower the index and the absorption most for light polarised perpendicular to its layers. In our tests on four layered semiconductors, that index less the one within the layers was 0.2 to 0.6 too high, so a large birefringence may be half the real one, and a small one many times too small or of the wrong sign. With Pa, spin–orbit coupling could lower the edge by anything from almost nothing to about 1.2 eV, and no value from this spectrum is corrected for that. If p, d or f levels of Pa, Te and I form a band edge, spin–orbit coupling mixes them, which can brighten a weak or forbidden transition, though not one that parity forbids, and can shrink the spread between polarisations. r²SCAN+rVV10 misplaces the f levels of Pa, so the transitions from or to them are unreliable.", "Where absorption is strong near so narrow a direct gap, a small error in that gap changes the index greatly, even at long wavelengths. So the index, the permittivity and any birefringence may be far off.", "The remaining notes are on the crystal's structure and ground state.", "The ground state's moments on protactinium are the spins alone, without the orbital moments that spin–orbit coupling brings. The real moments on protactinium, and their order, may be quite different, or they may vanish.", "The magnetic order is undecided, since the lowest states are too close to rank with confidence."]}, "run_times": {"this_property": ["HSE06 single point with band energies, 2 runs (4 atoms, 60 k-points, bands at 6 k-points, spin-polarised): 2.3 to 6.8 min each on 16 vCPUs (Intel Xeon).", "PBEsol+U single point, 2 runs (4 atoms, 20 k-points, spin-polarised): 8 to 9 s each on 4 vCPUs (Intel Xeon).", "PBEsol+U search for the lowest filling of the orbitals (4 atoms, 20 k-points, spin-polarised, light settings): 39 s on 4 vCPUs (Intel Xeon).", "r²SCAN+rVV10 single point with independent-particle optics, 2 runs (4 atoms, 288 k-points, spin-polarised): 3.3 min (1 k-point for the optics, 19 empty bands) and 16 min (39 empty bands, k·p interpolation between the k-points) on 4 vCPUs (Intel Xeon).", "Together these used 3.8 vCPU-hours."]}}